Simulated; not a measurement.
{"formula": "ScInVCl6", "space_group": "P-31c", "property": "magnetic ground state among collinear orders", "method": {"name": "r²SCAN+U+rVV10 (U = 1 eV on V)", "program": "dft", "known_error": "On oxides and halides with a U in our tests, it told rightly whether a magnet has a net moment or is an antiferromagnet in 158 of 184, missed measured ordered moments by 0.3 μB on average, and gave an order to 10 of 11 that really have none. Its competing phases and elements may have used any of our builds. Put on one zero, their energies agreed within 0.13 meV per atom in nine of ten, but about one magnetic run in fifty ended in another state."}, "notes": ["The moments are spins alone, and a site's is that within a sphere whose radius is about 0.4 of its atom's shortest bond.", "In our tests on five chlorides and bromides, the gap in r²SCAN with a U was up to 1.5 eV too narrow."], "caution": "Some of these results are doubtful; see the notes after them.", "values": {"magnetic_order": "antiferromagnetic", "kind_of_order_is_decided_in_this_method": false, "net_moment_μB_per_formula_unit": 0.0, "site_moments_μB": {"V": [2.48, -2.48]}, "list_of_orders": [{"order": "the ground state's order (spins opposed in none of the V–V pairs at 6.42 Å and all at 7.87 Å)", "energy_meV_per_magnetic_atom": -0.4}, {"order": "spins opposed in 2/3 of the V–V pairs at 6.42 Å and 1/3 at 7.87 Å", "energy_meV_per_magnetic_atom": -0.3}, {"order": "spins opposed in 2/3 of the V–V pairs at 6.42 Å and half at 7.87 Å", "energy_meV_per_magnetic_atom": -0.2}, {"order": "spins opposed in none of the V–V pairs at 6.42 Å and half at 7.87 Å", "energy_meV_per_magnetic_atom": -0.2}, {"order": "parallel spins", "energy_meV_per_magnetic_atom": 0}]}, "structure": {"cell": {"a": 6.419, "c": 13.891}, "sites": [["Sc", "2c", "1/3", "2/3", 0.25], ["In", "2b", 0, 0, 0], ["V", "2d", "2/3", "1/3", 0.25], ["Cl", "12i", 0.0001, 0.3663, 0.6472]], "relaxed_in": "r²SCAN+U+rVV10 (U = 1 eV on V)", "starting_structure": "a calculated one from the Alexandria database"}, "ground_state": {"method": "r²SCAN+U+rVV10", "program": "dft", "energy_above_hull_meV_per_atom": 21}, "notes_on_the_results": {"notes": ["By their coarse meshes of k-points, the list's energies can be several meV off.", "The lowest orders that were compared lie within 1 meV per magnetic atom of each other, so in this method the crystal would order only below about 10 K, if at all, unless other pairs of spins couple more strongly.", "The magnetic order is undecided, since the lowest states are too close to rank with confidence. One of them has a net moment of 3.0 μB per formula unit, and the values are for another. Spins are parallel out to 6.42 Å, and opposed in all of the V–V pairs at 7.87 Å and in all at 10.16 Å. The spins form alternating (001) layers, 6.9 Å apart. With its spins parallel, the net moment is 3.00 μB per formula unit, which counts the spin outside the spheres too.", "This is the lowest state found from seven collinear starts. The list's distances and energies, per V, are from rougher runs with fewer k-points, on the structure relaxed from parallel spins. With the full k-points, and relaxed only where that promised a gain, this state lies 0.4 meV per V below parallel spins. Relaxing this order promised next to no gain, so its structure is the one to which the parallel start relaxed. The gap depends on the order: in r²SCAN+U+rVV10 and on the same k-points, another state, with a net moment of 3.0 μB per formula unit, has a gap that is 0.15 eV narrower. The list leaves out further states, from −0.1 up."]}}